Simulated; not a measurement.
{"formula": "NaSr2SbO", "space_group": "P4/mmm", "property": "spin–orbit splittings at the band edges", "method": {"name": "r²SCAN with spin–orbit coupling", "program": "dft", "known_error": "In our tests on 11 semiconductors with no atom heavier than tellurium, r²SCAN's split-off energies were typically 5% under the measured ones (in Carrier and Wei, arXiv:cond-mat/0403409), while its gaps are usually too narrow, and its spin splittings have had only one test against measurement (Sakano et al., arXiv:1205.3005)."}, "notes": ["The bands, and so the gap, were made self-consistent with spin–orbit coupling, with no atom moved.", "The crystal has an inversion, which with time reversal keeps every level twofold, so no band's spins are split.", "The remaining notes are on the crystal's structure and ground state.", "Without spin–orbit coupling, a narrow gap in r²SCAN+rVV10 of a compound of Sb, Te, Hg or Tl can be too wide as well as too narrow.", "With spin–orbit coupling a gap in r²SCAN+rVV10 is usually too narrow, so it needn't be nearer the real one than the gap without."], "caution": "Some of these results are doubtful; see the notes after them.", "structure": {"cell": {"a": 5.06, "c": 4.749}, "sites": [["Na", "1a", 0, 0, 0], ["Sr", "2e", 0, 0.5, 0.5], ["Sb", "1c", 0.5, 0.5, 0], ["O", "1b", 0, 0, 0.5]], "relaxed_in": "r²SCAN+rVV10", "starting_structure": "a calculated one from the Alexandria database"}, "values": {"r²SCAN_gap_without_the_coupling_eV": 0.77, "r²SCAN_gap_with_the_coupling_eV": 0.66, "valence_top_at": "Γ", "conduction_bottom_at": "Γ", "valence_spin_splitting_meV": 0, "valence_spin_splitting_coefficient_α_eV_Å": 0, "conduction_spin_splitting_meV": 0, "conduction_spin_splitting_coefficient_α_eV_Å": 0}, "ground_state": {"method": "r²SCAN+rVV10", "program": "dft", "energy_above_hull_meV_per_atom": 14, "magnetic_order": "none"}, "notes_on_the_results": {"notes": ["Without the coupling, the valence edge at Γ has three levels within 328 meV. With it, the second pair of levels there lies 279 meV lower than the first, and the third 724 meV lower. The closest fit to one threefold level has a split-off energy of 531 meV. That doesn't count as a value, since levels so far apart may be unrelated, and fit by chance.", "Without the coupling, the conduction edge isn't a threefold level that lies clear of the other bands, so it gets no split-off energy."]}, "run_times": {"this_property": ["r²SCAN single point, 2 runs (5 atoms): 5 s (5×5×5 k-mesh) and 7 s (320 k-points) on 4 vCPUs (Intel Xeon).", "r²SCAN single point with band energies, 2 runs (5 atoms, 180 k-points): 9 s (bands at 3 k-points) and 10 s (bands at 113 k-points) on 4 vCPUs (Intel Xeon).", "r²SCAN+SOC single point with band energies (5 atoms, 128 k-points, with a search for the band edges over many further k-points): 9 s on 16 vCPUs (Intel Xeon).", "Together these used 4.5 vCPU-minutes."]}}